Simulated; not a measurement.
{"subject": "GaN with Te on 2.08% of the N sites (9.2×10²⁰ cm⁻³)", "series": ["Dopants on 2.08% of the N sites of GaN (9.2×10²⁰ cm⁻³)", "Te on N in GaN"], "host": {"name": "GaN", "space_group": "P6_3mc", "conventional_vectors_ang": {"a": [1.592, 2.757, 0.0], "b": [1.592, -2.757, 0.0], "c": [0.0, 0.0, -5.184]}, "about": "Its lattice was relaxed beforehand in our DFT code, with r²SCAN.", "conduction_edge_at": "Γ", "valence_edge_at": "Γ"}, "cell": {"about": "One neutral dopant in a periodic cell with the undoped lattice, so the dopants form an ordered array, all of them substitutional, with no pairs, clusters or compensating defects. It doesn't show whether so much can be dissolved, or how much of it would be active in a real sample. In particular, one neutral dopant can't form a negative DX centre by taking another's electron.", "formula": "Ga48N47Te", "nearest_dopants_apart_ang": 10.4, "vectors_ang": [[0.0, 0.0, 10.369], [0.0, 11.029, 0.0], [-9.552, 5.515, 0.0]]}, "structure": {"method": "r²SCAN in VASP 6.6.1 (our patched build), on a k-mesh of 3×3×3, through Γ, with our own optimiser. PBEsol first relaxed 6 starts with no symmetry in a cell of 72 atoms: the dopant on its site, with its neighbours moved out or in, with a bond broken in either of two ways, and shaken. r²SCAN then relaxed the lowest few there, each with the symmetry that it nearly had, and the best once more with no symmetry and a bond stretched. The lowest, and up to three others that might be lower at this concentration, were then relaxed in this cell. A form with less symmetry is taken only if it's lower by about 0.03 eV. In r²SCAN, a dopant whose valence differs from the replaced atom's began with a moment, and unless one is given lost it, or was lower without it. A hybrid's own relaxation, which wasn't run, might trap a carrier that this leaves free.", "site": "N site, beside 4 Ga", "point_group": "3m", "keeps_the_site's_symmetry": true, "dopant's_move_ang": 0.06, "bonds_ang": ["Ga 2.429", "Ga 2.429", "Ga 2.429", "Ga 2.450"], "the_replaced_atom's_bonds_ang": ["Ga 1.946", "Ga 1.946", "Ga 1.946", "Ga 1.954"], "atoms_near_the_dopant_ang": ["Te 0.000 0.000 0.000", "Ga 0.000 2.269 0.867", "Ga -1.965 -1.135 0.867", "Ga 1.965 -1.135 0.867", "Ga 0.000 0.000 -2.450", "N 0.000 1.910 -2.645", "N -1.654 -0.955 -2.645", "N 1.654 -0.955 -2.645", "Ga 0.000 0.000 3.272", "N -1.634 2.852 0.058", "N 3.286 -0.011 0.058", "N 1.634 2.852 0.058", "N -1.653 -2.841 0.058", "N -3.287 -0.011 0.058", "N 1.653 -2.841 0.058", "N 0.000 1.901 2.753", "N -1.646 -0.950 2.753", "N 1.646 -0.950 2.753", "Ga -1.583 2.773 -1.903", "Ga 3.193 -0.016 -1.903", "Ga 1.583 2.773 -1.903", "Ga -1.610 -2.757 -1.903", "Ga -3.193 -0.015 -1.903", "Ga 1.610 -2.757 -1.903", "Ga 3.170 1.830 0.702", "Ga 0.000 -3.660 0.702", "Ga -3.170 1.830 0.702"]}, "lattice_strain": {"method": "r²SCAN in VASP 6.6.1 (our patched build): the doped cell's stress, less the undoped cell's and corrected for the plane waves' cutoff and the forces left on its atoms, over the host's stiffness. This is the strain that would free the cell, to first order, averaged over the dopant's orientations. It includes the free carriers' own effect. The bands below are at the undoped lattice, and the gap's further change is the undoped host's under this strain, in r²SCAN.", "known_error": "Against measured lattices, for 17 dopants in Si, Ge, diamond, GaAs, GaSb and two oxides, the median error in the strain over the dopants' density was 0.25 Å³, or 9%, with every sign right, which passed our check. In those oxides, Nb's in SrTiO₃ was 1% too large, and Sn's in In₂O₃ 37% too small. It has no layered host.", "mean_linear_strain_percent": 0.845, "by_axis_percent": {"across c": 0.793, "along c": 0.95}, "linear_strain_over_the_dopants'_density_ang3": 9.23, "gap's_further_change_eV": -0.181}, "bands": {"method": "Each method is a self-consistent run in VASP 6.6.1 (our patched build) on the structure above, with a Gaussian smearing of 0.08 eV and no spin–orbit coupling. Our own script unfolds its orbitals by projecting them on the host's Bloch states. A doped cell's band edge is where most of the weight of the host's edge state has gone, so the dopant's own states may lie in the gap beyond it. Where the dopant splits degenerate states, an edge or valley is the mean of those that fold onto one k-point of the cell. Changes are from the same cell with no dopant, and an edge's own shift is against the mean potential at the cores of the host's atoms beyond the dopant's neighbours. A share on an atom is that of the weight within all the atoms' spheres. Carriers count as free where over half of their orbital (or 35%, if that gives a whole number of them) lies on the host's few states nearest the edge, or nearly all on its nearest dozen, and the edge itself holds some. Two filled orbitals that share one such state evenly count as one. The plane waves reach 430 eV, with the PAW files Ga_d_GW, N_GW and Te_GW. The undoped host's Fermi surface for that many carriers comes from fine k-meshes of its primitive cell, in the same method, at 0 K, and gives the rigid bands' values. The unfolded band's shift and slope at one pair of k-points then give the values with the dopant, and those with the same carriers in a uniform background in its place. Those points lie away from the array's Bragg planes, on HSE06's surface for the nearest of 0.5, 1, 2 or 3 carriers in the cell. An ordered array also slows an orbital just by mixing in the host's states that it folds nearby, as a random alloy wouldn't. So the slope is divided by that which the same mixture of up to 14 of the nearest would have in the rigid bands. The Fermi level and the edges keep the array's repulsion between those states, except among nearly level ones, whose mean is taken. The optical mass is ne²/ε₀ωp², with ωp unscreened, so a measured plasma edge lies lower by about √ε∞. It has no enhancement by phonons. None of these functionals has the carriers' dynamical screening, which narrows a real doped crystal's gap, and only the hybrid has part of their exchange. The absorption edge is the lowest vertical transition that the carriers don't block, whether or not it's allowed, with no excitons or band tails. The band that holds no carriers is taken to shift as its edge does. The array folds host states near the conduction edge onto each other, and the dopant's self-consistent potential mixes them. The scattering potential is the root-mean-square matrix element between those that first become nearly level, about 1.21 eV from the edge and 0.61 Å⁻¹ apart, times the cell's volume. Where a second band is nearly level at the same wavevector, the mean includes the element with it too, which may be zero by symmetry. In the Born approximation the rate of scattering between them goes as its square. It isn't a mobility, and says nothing of scattering between other states. It's left out where the dopant mixes them strongly with further levels.", "known_error": "The masses missed our check against measured plasma energies: for 10 pairs of host and dopant, HSE06's median error was 32%, and the meta-GGAs' 19 to 34%. In HSE06, Mo in In₂O₃ got no mass, and counts as a miss. P in Ge was within 1%, Sn in In₂O₃ about 10% too light, C in GaAs 45% too heavy, and Nb in SrTiO₃ 65% too light. Two labs' masses for Al in ZnO themselves differ by a factor of 1.8. The rise of the absorption edge, or of the Fermi level over the valence edge, missed our check: for 10 donors in oxides and GaN, HSE06's was always above the measured one, by a median of 0.24 eV, or 82%, and the meta-GGAs' by 0.23 to 0.29 eV. It had the right order in 39 of the 41 pairs of one lab's samples that differ by over 0.05 eV. The gap's narrowing by carriers missed our check: for Si in β-Ga₂O₃ and Zn in GaAs, HSE06 gave only about 12% of that inferred from measurements, and the meta-GGAs about 5%. In our tests on F in ZnO and Al in Si, a cutoff of 620 eV with finer grids moved the meta-GGAs' change of gap, Fermi level and mass by at most 1%. For Al in 54 atoms of Si, a finer k-mesh moved HSE06's by 3%, 1% and under 1%. The array's shape matters. For 147 dopants in two shapes of cell, scaled to one concentration, r²SCAN's change of gap differed by a median of 0.012 eV (28% of it), and for one in ten by over 0.04 eV, or more than its own size. Between two shapes of cell, for 120 donors and acceptors in r²SCAN, the dopant's effect on the Fermi level differed by a median of 0.006 eV (2% of its depth), and for one in ten by over 0.04 eV (9%). Its effect on the mass differed by under 4% of the mass for nine in ten.", "HSE06, a screened hybrid": {"k_mesh": "2×2×2, shifted off Γ", "spin": "It was run without spin.", "outcome": "Each dopant gives 1 free electron to the host's conduction band, or 9.2×10²⁰ cm⁻³.", "undoped_gap_eV": 3.197, "gap_change_eV": -0.24, "conduction_edge": {"shift_eV": -0.118, "weight_kept_percent": 94, "on_the_dopant_percent": 0.6}, "valence_edge": {"shift_eV": 0.122, "weight_kept_percent": 74, "on_the_dopant_percent": 15.0, "split_between": [{"shift_eV": -0.338, "weight_percent": 20}, {"shift_eV": 0.122, "weight_percent": 74}]}, "free_electrons": {"with_the_dopant": {"fermi_level_above_the_conduction_edge_eV": 1.141, "fermi_level_above_the_valence_edge_eV": 4.098, "absorption_edge's_rise_eV": 1.063, "optical_mass_in_electron_masses": 0.41, "unscreened_plasma_energy_eV": 1.76}, "undoped_in_a_uniform_background": {"gap_change_eV": -0.102, "fermi_level_above_the_conduction_edge_eV": 1.187, "absorption_edge's_rise_eV": 1.246, "optical_mass_in_electron_masses": 0.398, "unscreened_plasma_energy_eV": 1.78}, "undoped_with_rigid_bands": {"fermi_level_above_the_conduction_edge_eV": 1.159, "absorption_edge's_rise_eV": 1.32, "optical_mass_in_electron_masses": 0.406, "optical_mass_by_axis": {"across c": 0.423, "along c": 0.375}, "unscreened_plasma_energy_eV": 1.76, "states_at_the_fermi_level_per_eV_cm3": 1.6e+21}}, "band_at_the_fermi_surface": {"slope_over_the_undoped_band's": 0.99, "with_only_the_seven_nearest_put_down_to_the_array": 0.98, "with_the_array's_own_slowing": 0.94, "weight_kept_percent": 87, "on_the_dopant_percent": 0.6, "mostly_in_its_shell": "p", "on_the_replaced_atom_when_undoped_percent": 1.4}, "scattering_potential_for_electrons_eV_ang3": 110.0}, "r²SCAN, a meta-GGA": {"k_mesh": "3×3×3, through Γ", "spin": "It was run without spin.", "outcome": "Each dopant gives 1 free electron to the host's conduction band, or 9.2×10²⁰ cm⁻³.", "undoped_gap_eV": 2.326, "gap_change_eV": -0.115, "conduction_edge": {"shift_eV": -0.028, "weight_kept_percent": 94, "on_the_dopant_percent": 0.6}, "valence_edge": {"shift_eV": 0.087, "weight_kept_percent": 81, "on_the_dopant_percent": 11.0, "split_between": [{"shift_eV": -0.354, "weight_percent": 13}, {"shift_eV": 0.087, "weight_percent": 81}]}, "free_electrons": {"with_the_dopant": {"fermi_level_above_the_conduction_edge_eV": 1.135, "fermi_level_above_the_valence_edge_eV": 3.346, "absorption_edge's_rise_eV": 1.174, "optical_mass_in_electron_masses": 0.431, "unscreened_plasma_energy_eV": 1.71}, "undoped_in_a_uniform_background": {"gap_change_eV": -0.017, "fermi_level_above_the_conduction_edge_eV": 1.177, "absorption_edge's_rise_eV": 1.313, "optical_mass_in_electron_masses": 0.419, "unscreened_plasma_energy_eV": 1.74}, "undoped_with_rigid_bands": {"fermi_level_above_the_conduction_edge_eV": 1.173, "absorption_edge's_rise_eV": 1.326, "optical_mass_in_electron_masses": 0.42, "optical_mass_by_axis": {"across c": 0.437, "along c": 0.388}, "unscreened_plasma_energy_eV": 1.73, "states_at_the_fermi_level_per_eV_cm3": 1.7e+21}, "rigid_bands'_change_with_spin_orbit_coupling": {"fermi_level's_depth_eV": 0.0, "optical_mass_percent": 0}}, "band_at_the_fermi_surface": {"slope_over_the_undoped_band's": 0.97, "with_only_the_seven_nearest_put_down_to_the_array": 0.97, "with_the_array's_own_slowing": 0.93, "weight_kept_percent": 88, "on_the_dopant_percent": 0.6, "mostly_in_its_shell": "p", "on_the_replaced_atom_when_undoped_percent": 1.4}, "scattering_potential_for_electrons_eV_ang3": 91.0}, "TASK, a meta-GGA made for band gaps": {"k_mesh": "3×3×3, through Γ", "spin": "It was run without spin.", "outcome": "Each dopant gives 1 free electron to the host's conduction band, or 9.2×10²⁰ cm⁻³.", "undoped_gap_eV": 2.979, "gap_change_eV": -0.15, "conduction_edge": {"shift_eV": -0.058, "weight_kept_percent": 94, "on_the_dopant_percent": 0.5}, "valence_edge": {"shift_eV": 0.092, "weight_kept_percent": 81, "on_the_dopant_percent": 11.0, "split_between": [{"shift_eV": -0.366, "weight_percent": 14}, {"shift_eV": 0.092, "weight_percent": 81}]}, "free_electrons": {"with_the_dopant": {"fermi_level_above_the_conduction_edge_eV": 1.115, "fermi_level_above_the_valence_edge_eV": 3.944, "absorption_edge's_rise_eV": 1.121, "optical_mass_in_electron_masses": 0.418, "unscreened_plasma_energy_eV": 1.74}, "undoped_in_a_uniform_background": {"gap_change_eV": -0.034, "fermi_level_above_the_conduction_edge_eV": 1.161, "absorption_edge's_rise_eV": 1.284, "optical_mass_in_electron_masses": 0.405, "unscreened_plasma_energy_eV": 1.77}, "undoped_with_rigid_bands": {"fermi_level_above_the_conduction_edge_eV": 1.155, "absorption_edge's_rise_eV": 1.311, "optical_mass_in_electron_masses": 0.406, "optical_mass_by_axis": {"across c": 0.425, "along c": 0.373}, "unscreened_plasma_energy_eV": 1.76, "states_at_the_fermi_level_per_eV_cm3": 1.6e+21}}, "band_at_the_fermi_surface": {"slope_over_the_undoped_band's": 0.97, "with_only_the_seven_nearest_put_down_to_the_array": 0.96, "with_the_array's_own_slowing": 0.93, "weight_kept_percent": 87, "on_the_dopant_percent": 0.5, "mostly_in_its_shell": "p", "on_the_replaced_atom_when_undoped_percent": 1.3}, "scattering_potential_for_electrons_eV_ang3": 120.0}, "LAK, a meta-GGA made for gaps and bonding": {"k_mesh": "3×3×3, through Γ", "spin": "It was run without spin.", "outcome": "Each dopant gives 1 free electron to the host's conduction band, or 9.2×10²⁰ cm⁻³.", "undoped_gap_eV": 2.7, "gap_change_eV": -0.129, "conduction_edge": {"shift_eV": -0.034, "weight_kept_percent": 94, "on_the_dopant_percent": 0.6}, "valence_edge": {"shift_eV": 0.095, "weight_kept_percent": 80, "on_the_dopant_percent": 11.0, "split_between": [{"shift_eV": -0.344, "weight_percent": 14}, {"shift_eV": 0.095, "weight_percent": 80}]}, "free_electrons": {"with_the_dopant": {"fermi_level_above_the_conduction_edge_eV": 1.095, "fermi_level_above_the_valence_edge_eV": 3.667, "absorption_edge's_rise_eV": 1.119, "optical_mass_in_electron_masses": 0.431, "unscreened_plasma_energy_eV": 1.71}, "undoped_in_a_uniform_background": {"gap_change_eV": -0.016, "fermi_level_above_the_conduction_edge_eV": 1.137, "absorption_edge's_rise_eV": 1.273, "optical_mass_in_electron_masses": 0.419, "unscreened_plasma_energy_eV": 1.74}, "undoped_with_rigid_bands": {"fermi_level_above_the_conduction_edge_eV": 1.134, "absorption_edge's_rise_eV": 1.285, "optical_mass_in_electron_masses": 0.419, "optical_mass_by_axis": {"across c": 0.436, "along c": 0.389}, "unscreened_plasma_energy_eV": 1.74, "states_at_the_fermi_level_per_eV_cm3": 1.7e+21}}, "band_at_the_fermi_surface": {"slope_over_the_undoped_band's": 0.97, "with_only_the_seven_nearest_put_down_to_the_array": 0.97, "with_the_array's_own_slowing": 0.93, "weight_kept_percent": 88, "on_the_dopant_percent": 0.6, "mostly_in_its_shell": "p", "on_the_replaced_atom_when_undoped_percent": 1.3}, "scattering_potential_for_electrons_eV_ang3": 99.0}, "agreement": "The methods agree on the number of free carriers. At the undoped lattice the gap narrows in HSE06, r²SCAN, TASK and LAK. Against the rigid bands', the optical mass changes by no more than 8% in HSE06, r²SCAN, TASK and LAK."}, "run_times": ["PBEsol relaxation of a doped cell in VASP, 6 runs (72 atoms): 140 to 505 s each on 8 vCPUs (AMD EPYC, Intel Xeon).", "r²SCAN relaxation of a doped cell in VASP, 4 runs (72 to 96 atoms): 2,013 to 3,617 s each on 32 vCPUs (AMD EPYC).", "r²SCAN bands of the doped cell in VASP (96 atoms): 941 s on 32 vCPUs (AMD EPYC).", "r²SCAN bands of the undoped cell in VASP (96 atoms): 757 s on 32 vCPUs (AMD EPYC).", "r²SCAN bands of the undoped cell with carriers in a uniform background in VASP (96 atoms): 861 s on 32 vCPUs (AMD EPYC).", "TASK bands of the doped cell in VASP (96 atoms): 1,084 s on 32 vCPUs (AMD EPYC).", "TASK bands of the undoped cell in VASP (96 atoms): 1,838 s on 32 vCPUs (AMD EPYC).", "TASK bands of the undoped cell with carriers in a uniform background in VASP (96 atoms): 839 s on 32 vCPUs (AMD EPYC).", "LAK bands of the doped cell in VASP (96 atoms): 925 s on 32 vCPUs (AMD EPYC).", "LAK bands of the undoped cell in VASP (96 atoms): 771 s on 32 vCPUs (AMD EPYC).", "LAK bands of the undoped cell with carriers in a uniform background in VASP (96 atoms): 876 s on 32 vCPUs (AMD EPYC).", "HSE06 bands of the doped cell in VASP (96 atoms): 8,304 s on 32 vCPUs (AMD EPYC).", "HSE06 bands of the undoped cell in VASP (96 atoms): 7,916 s on 32 vCPUs (AMD EPYC).", "HSE06 bands of the undoped cell with carriers in a uniform background in VASP (96 atoms): 8,756 s on 32 vCPUs (AMD EPYC).", "r²SCAN stress of the doped cell in VASP (96 atoms): 1,485 s on 32 vCPUs (AMD EPYC).", "r²SCAN stress of the undoped cell in VASP (96 atoms): 964 s on 32 vCPUs (AMD EPYC)."]}